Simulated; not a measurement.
{"formula": "AuIn2", "space_group": "Fm-3m", "property": "the elastic constants, and the bulk, shear and Young's moduli", "method": {"name": "small strains, starting from the crystal as relaxed in PBEsol", "program": "our DFT code", "run_in": "PBEsol", "as_run": ["Our DFT code strained the relaxed crystal, in PBEsol."], "in_general": "The cell is strained slightly along each independent direction, its atoms are relaxed, and the elastic constants are read from the stresses, in the ground state's own method and magnetic order. The moduli are Hill's means for a dense polycrystal at 0 K. They say how a perfect crystal gives at first, and nothing of when it yields or breaks. Our DFT code, VASP or ABINIT gives the forces and stresses, and our own scripts fit the constants to them. Outside our DFT code they also relax the atoms, and they correct VASP's stress for its cutoff."}, "notes": ["Our DFT code strained the relaxed crystal, in PBEsol."], "structure": {"cell": {"a": 6.539}, "sites": [["Au", "4a", 0, 0, 0], ["In", "8c", 0.25, 0.25, 0.25]], "relaxed_in": "PBEsol", "starting_structure": "a measured one from the Crystallography Open Database"}, "values": {"bulk_modulus_in_GPa": 68, "shear_modulus_in_GPa": 22, "Young's_modulus_in_GPa": 59}, "notes_on_the_results": {"notes": ["Elastic constants in GPa (atoms relaxed under strains of about 2%): C₁₁ = 92.8, C₁₂ = 55.7, C₄₄ = 23.9.", "A polycrystal, by Hill's mean: bulk modulus 68.1 GPa, shear modulus 21.6 GPa, Young's modulus 58.6 GPa, Poisson's ratio 0.36."]}, "run_times": {"this_calculation": ["Our DFT code, PBEsol relaxation in a fixed cell for the elastic constants, 2 runs (3 atoms, 16×16×16 k-mesh): 9 s (3 steps) and 20 s (4 steps) on 16 vCPUs (AMD EPYC)."]}}